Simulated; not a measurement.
{"material": "amorphous Sn₅₃In₄₇ oxide", "family": "amorphous oxide semiconductors", "design": {"base": "In", "second": "Sn", "second_percent": 53, "third": null, "third_percent": 0, "fourth": null, "fourth_percent": 0}, "nominal_atomic_percent": {"In": 17.0, "O": 63.83, "Sn": 19.17}, "method": "The learned potential PET-MAD-S 1.6 cooled 6 melts of about 100 atoms (starting temperature 3300 to 3800 K) at 73 to 230 K/ps, with its pressure corrected to DFT's, to 45% of their starting temperature, and then to 300 K in a few ps. r²SCAN+rVV10 then relaxed each glass's atoms and volume at 0 K. Springs kept the hot anions from pairing. So fast a quench leaves more disorder than a real glass has, and the composition may really crystallise or unmix. VASP then calculated the cells in r²SCAN+rVV10 at one k-point, without spin. A cell counts as relaxed if no force is over 0.15 eV/Å. A learned potential proposes how the ions follow a strain or a field, and directions in which it slides are pinned. That can leave one cell's modulus a fifth too high. The moduli are Voigt's averages, an upper bound. Neighbours are counted within 1.32 times the cation's usual distance to its three nearest anions, and their means are over the cations. The mean bond length averages each kind of bond's median. The formation energy is from the elements' crystals and molecules, whose runs had their own cutoff and k-meshes, with no correction. The electrons' responses are plain r²SCAN's. ε∞ is from our DFT code, by perturbation theory on a 3×3×3 mesh, with the cells as VASP had relaxed them. The ions' part of κ is VASP's, with Born charges from a finite field at one k-point. The spectrum is VASP's, of independent electrons on a 3×3×3 mesh, with the empty bands raised by HSE06's shift. Tauc's line is fitted where α is 30,000 to 200,000 per cm, and no gap is given where it ends well below the cells' lowest transitions. The index is at 633 nm, from our DFT code's ε∞, with that spectrum's dispersion.", "check_against_measurements": {"summary": "Against measurements on dense films and bulk glasses of oxides and oxynitrides, this method's mean error, and its root-mean-square error in a change, were: density 1% low and 5% (45 cases); Young's modulus 18% low and 21% (29 cases); index 1% high and 3% (34 cases); dielectric constant κ 3% low and 37% (76 cases); Tauc gap 13% low and 23% (31 cases, and 1 with no value). Over amorphous materials of all sorts, they were 1% high and 2% for 50 bond lengths, and 1% high and 13% for 53 coordination numbers. No formation energy or thermal conductivity was compared. Those cases had ε∞ from VASP's finite field at one k-point, so the index and κ with our DFT code's ε∞ haven't been compared with measurements.", "properties": {"density": {"bar": "met", "least_change_taken_as_resolved": "12%"}, "Young's modulus": {"bar": "missed, with an error in a change of 21% (23% among films), against a bar of 11% and 64% for predicting no change", "least_change_taken_as_resolved": "26%"}, "refractive index": {"bar": "missed, with an error in a change of 4.1% among films, against a bar of 3.5% and 19% for predicting no change", "least_change_taken_as_resolved": "7%"}, "dielectric constant κ": {"bar": "missed, with an error in a change of 37% (45% among films), against a bar of 15% and 90% for predicting no change", "least_change_taken_as_resolved": "57%"}, "mean bond length": {"bar": "missed, with an error in a change of 2.7% among films, against a bar of 2% and 22% for predicting no change", "least_change_taken_as_resolved": "4%"}, "mean coordination number": {"bar": "missed, with an error in a change of 13% (15% among films), against a bar of 10% and 69% for predicting no change", "least_change_taken_as_resolved": "17%"}}}, "density_g_per_cm3": {"mean": 6.723, "standard_error": 0.051, "cells": 6}, "youngs_modulus_gpa": {"mean": 125.377, "standard_error": 4.74, "cells": 6}, "refractive_index": {"mean": 2.166, "standard_error": 0.019, "cells": 4}, "static_dielectric_constant": {"mean": 15.026, "standard_error": 0.456, "cells": 4}, "mean_coordination": {"mean": 5.866, "standard_error": 0.041, "cells": 6}, "mean_bond_length_angstrom": {"mean": 2.112, "standard_error": 0.004, "cells": 6}, "formation_energy_ev_per_atom": {"mean": -1.778, "standard_error": 0.003, "cells": 6}, "reuss_lower_bound_on_youngs_modulus_gpa": 117.463, "neighbours": {"In": {"O": {"number": 5.873, "median_distance_angstrom": 2.165}}, "O": {"In": {"number": 1.572, "median_distance_angstrom": 2.165}, "Sn": {"number": 1.753, "median_distance_angstrom": 2.064}}, "Sn": {"O": {"number": 5.86, "median_distance_angstrom": 2.064}}}, "notes_on_the_results": {"remarks": ["1 of the 6 melts showed Bragg peaks at first, and ended amorphous only when cooled again, faster.", "HSE06's highest filled and lowest empty levels at Γ, which may be a defect's, lie 2.14, 2.22, 1.91, 2.23 eV apart in the cells. It puts the six levels on each side of the gap 1.10 eV further apart, on average, than r²SCAN does.", "No Tauc gap is given, since the fitted line ends below the cells' lowest transitions.", "The cells' own indices are 2.146, 2.155, 2.222, 2.140, and those cells' mean density is 6.743 g/cm³.", "These cells' mean spectrum absorbs at the index's wavelength (α is about 2,000 cm⁻¹), so that figure is the real part."]}, "run_times": ["melt and quench on the learned potential PET-MAD-S 1.6, 3 runs (97 atoms): 3,631 to 4,503 s each on 16 vCPUs (AMD EPYC, Intel Xeon).", "r²SCAN response to a field in our DFT code, 4 runs (97 to 102 atoms): 26 to 31 s each on one H100."]}